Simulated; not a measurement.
{"formula": "K2ZnCr4O14·2H2O", "space_group": "P-1", "property": "electric field gradients and quadrupole couplings", "method": {"name": "r²SCAN", "program": "dft", "known_error": "In our tests on 74 crystals, 83 quadrupole couplings of various elements lay typically 10% from the measured ones, and within 25% four times in five, though small ones can be far off."}, "notes": ["The gradients are for atoms at rest. Vzz is the tensor's principal value of largest size. A coupling is the size of eQVzz/h, for the isotope's tabulated quadrupole moment Q (Stone, IAEA, INDC(NDS)-0833, 2021). A site's number counts its element's sites in the structure's order.", "Our tests had no ²H. Where water or a CH₃, NH₃ or NH₄ group turns, a measured coupling is an average, and can be far smaller.", "The remaining notes are on the crystal's structure and ground state.", "In a chromate or an alkali metal's vanadate, the gap in r²SCAN can be too wide, as four were by 15 to 23% in our tests."], "caution": "Some of these results are doubtful; see the notes after them.", "values": {"sites": {"K": {"Vzz_1e21_V_per_m2": 1.2, "asymmetry": 0.42, "isotope": "39K", "quadrupole_coupling_size_MHz": 1.75, "highest_NQR_line_MHz": 0.9}, "Zn": {"Vzz_1e21_V_per_m2": -1.94, "asymmetry": 0.25, "Vzz_axis": "towards a neighbouring O", "isotope": "67Zn", "quadrupole_coupling_size_MHz": 5.73, "highest_NQR_line_MHz": 1.7}, "Cr1": {"Vzz_1e21_V_per_m2": 3.33, "asymmetry": 0.44, "isotope": "53Cr", "quadrupole_coupling_size_MHz": 12.1, "highest_NQR_line_MHz": 6.23}, "Cr2": {"Vzz_1e21_V_per_m2": 4.0, "asymmetry": 0.11, "isotope": "53Cr", "quadrupole_coupling_size_MHz": 14.5, "highest_NQR_line_MHz": 7.27}, "O1": {"Vzz_1e21_V_per_m2": -4.34, "asymmetry": 0.71, "isotope": "17O", "quadrupole_coupling_size_MHz": 2.69, "highest_NQR_line_MHz": 0.745}, "O2": {"Vzz_1e21_V_per_m2": -4.22, "asymmetry": 0.7, "isotope": "17O", "quadrupole_coupling_size_MHz": 2.61, "highest_NQR_line_MHz": 0.727}, "O3": {"Vzz_1e21_V_per_m2": -5.5, "asymmetry": 0.81, "isotope": "17O", "quadrupole_coupling_size_MHz": 3.41, "highest_NQR_line_MHz": 0.929}, "O4": {"Vzz_1e21_V_per_m2": -4.16, "asymmetry": 0.94, "isotope": "17O", "quadrupole_coupling_size_MHz": 2.58, "highest_NQR_line_MHz": 0.688}, "O5": {"Vzz_1e21_V_per_m2": -11.8, "asymmetry": 0.89, "isotope": "17O", "quadrupole_coupling_size_MHz": 7.28, "highest_NQR_line_MHz": 1.96}, "O6": {"Vzz_1e21_V_per_m2": -4.4, "asymmetry": 0.68, "isotope": "17O", "quadrupole_coupling_size_MHz": 2.72, "highest_NQR_line_MHz": 0.76}, "O7": {"Vzz_1e21_V_per_m2": -4.18, "asymmetry": 0.54, "isotope": "17O", "quadrupole_coupling_size_MHz": 2.59, "highest_NQR_line_MHz": 0.739}, "O8": {"Vzz_1e21_V_per_m2": 5.54, "asymmetry": 0.74, "isotope": "17O", "quadrupole_coupling_size_MHz": 3.43, "highest_NQR_line_MHz": 0.948}, "H1": {"Vzz_1e21_V_per_m2": 3.68, "asymmetry": 0.09, "isotope": "2H", "quadrupole_coupling_size_MHz": 0.254, "highest_NQR_line_MHz": 0.196}, "H2": {"Vzz_1e21_V_per_m2": 3.25, "asymmetry": 0.12, "isotope": "2H", "quadrupole_coupling_size_MHz": 0.224, "highest_NQR_line_MHz": 0.175}}}, "structure": {"cell": {"a": 6.731, "b": 7.709, "c": 7.868, "alpha": 88.41, "beta": 80.95, "gamma": 64.11}, "sites": [["K", "2i", 0.2953, 0.2568, 0.3266], ["Zn", "1a", 0, 0, 0], ["Cr", "2i", 0.2552, 0.7972, 0.3388], ["Cr", "2i", 0.2776, 0.4964, 0.8408], ["O", "2i", 0.0291, 0.788, 0.4264], ["O", "2i", 0.151, 0.478, 0.6924], ["O", "2i", 0.166, 0.7132, 0.9259], ["O", "2i", 0.2045, 0.9516, 0.1863], ["O", "2i", 0.2426, 0.0475, 0.8323], ["O", "2i", 0.2815, 0.3407, 0.9831], ["O", "2i", 0.37, 0.8565, 0.4748], ["O", "2i", 0.4418, 0.5628, 0.2516], ["H", "2i", 0.1813, 0.0995, 0.7276], ["H", "2i", 0.2595, 0.1525, 0.8872]], "relaxed_in": "r²SCAN", "starting_structure": "a measured one from the Crystallography Open Database"}, "ground_state": {"method": "r²SCAN", "program": "dft", "energy_above_hull_meV_per_atom": 0, "magnetic_order": "none"}, "notes_on_the_results": {"notes": ["Where the asymmetry is near 1, Vzz's sign and axis say little."]}, "run_times": {"this_property": ["r²SCAN single point with electric field gradients (27 atoms, 120 k-points): 19 s on 16 vCPUs (AMD EPYC)."]}}